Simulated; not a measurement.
{"formula": "CrTi3Se8", "space_group": "R-3m", "property": "altermagnetism and spin splitting", "method": {"name": "r²SCAN+rVV10", "program": "dft", "known_error": "Its classing of a given order agreed with a second analysis for all 137 antiferromagnets in our tests, so it is as sure as the calculated order and structure."}, "notes": ["These values belong to the calculated collinear order, which may well not be the real one, and another order would have others.", "The remaining notes are on the crystal's structure and ground state.", "Without a U, r²SCAN+rVV10 can turn an insulating sulfide or selenide with moments into a metal, as r²SCAN did GaV₄S₈ in our tests, though most such metals had no gap in HSE06 either.", "r²SCAN+rVV10 can give a metal moments that are too large, or that the real one lacks, and can choose the wrong order."], "structure": {"cell": {"a": 7.008, "c": 18.793}, "sites": [["Cr", "3a", 0, 0, 0], ["Ti", "9e", 0.5, 0, 0], ["Se", "6c", 0, 0, 0.2512], ["Se", "18h", 0.1653, 0.8347, 0.0812]], "relaxed_in": "r²SCAN+rVV10", "starting_structure": "a calculated one from the Alexandria database"}, "values": {"is_altermagnet": false, "largest_spin_moment_within_a_sphere_μB": 2.71}, "ground_state": {"method": "r²SCAN+rVV10", "program": "dft", "energy_above_hull_meV_per_atom": 20, "magnetic_order": "antiferromagnetic"}, "notes_on_the_results": {"notes": ["In the calculated order, spins are opposed in 2/3 of the Cr–Cr pairs at 7.01 Å and in 2/3 at 7.46 Å. The real crystal's pattern can be another.", "It isn't an altermagnet, since a translation takes one spin's atoms to the other's, which makes the two spins' bands the same at every k-point. None of the orders that were searched is one.", "The remaining notes are on the crystal's structure and ground state.", "The crystal's relaxation began in space group C2/m with 12 atoms in the primitive cell, and ended within 0.03 Å of the higher symmetry of space group R-3m."]}}